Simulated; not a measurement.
{"formula": "TmZn", "space_group": "Pm-3m", "property": "relaxed structure and ground state", "method": {"name": "SCAN", "program": "VASP 6.6.1", "in_general": "The crystal is relaxed with density functional theory in VASP, a plane-wave PAW code, using SCAN, a meta-GGA functional, with spin. DFT starts from a learned potential's guess (PET-MAD or PET-OMat) where that lies near the starting structure, and from the starting structure too where the guess goes far. A few collinear magnetic orders are tried wherever a moment survives, and the relaxation keeps the starting symmetry unless such an order lowers it. All this is at 0 K, for perfectly ordered crystals, without zero-point energy, spin–orbit coupling, a Hubbard U or long-range dispersion forces. VASP gives the energies, forces and stresses, and our own optimiser moves the atoms and the cell, with the stress corrected for the finite cutoff.", "caveats": ["Holding 4f in the core can leave false steps in formation energy against La and Lu, which keep it in the valence. We haven't measured them in SCAN. A frozen 4f shell overstates the lanthanides' contraction. In our r²SCAN tests against measured cells, insulators' volumes were typically 2% too large with Pr or Nd and 1 to 2% too small with Dy to Tm, against 0.5% too large with Y, La or Lu.", "Our PAW files hold the 4f electrons of Tm in the core, as those of a trivalent ion, so its 4f moments and levels are left out unless a method treats that shell by name."]}, "notes": ["Tm is calculated as trivalent, with its 4f electrons held in the core, so their moment and levels are left out.", "Holding 4f in the core can leave false steps in formation energy against La and Lu, which keep it in the valence. We haven't measured them in SCAN. A frozen 4f shell overstates the lanthanides' contraction. In our r²SCAN tests against measured cells, insulators' volumes were typically 2% too large with Pr or Nd and 1 to 2% too small with Dy to Tm, against 0.5% too large with Y, La or Lu."], "values": {"volume_Å3_per_atom": 20.93, "density_g_per_cm3": 9.3, "formation_energy_eV_per_atom": -0.425, "band_gap_eV": 0.0, "magnetic_order_without_4f_moments": "none"}, "structure": {"cell": {"a": 3.472}, "sites": [["Tm", "1a", 0, 0, 0], ["Zn", "1b", 0.5, 0.5, 0.5]], "relaxed_in": "SCAN", "starting_structure": "a measured one from the Crystallography Open Database", "before_relaxation": {"space_group": "Pm-3m", "cell": {"a": 3.514}, "sites": [["Tm", "1a", 0, 0, 0], ["Zn", "1b", 0.5, 0.5, 0.5]]}}, "measured": ["Measured at an unlisted temperature: a = 3.514 Å (Sov. J. Contemp. Phys. 25, 24, 1990; COD 1539463). The relaxed volume is 3.5% smaller."], "notes_on_the_results": {"notes": ["Relaxed TmZn: space group Pm-3m, 2 atoms in the primitive cell, 20.93 Å³ per atom, 9.30 g/cm³", "Neighbours: Tm has 8 Zn at 3.01 Å and 6 Tm at 3.47 Å. Zn has 8 Tm at 3.01 Å [cube]. The shortest Zn–Zn distance is 3.47 Å.", "Formation energy: −0.425 eV per atom, from hcp Tm (space group P6_3/mmc, with weak ferromagnetic 5d moments in SCAN) and hcp Zn (space group P6_3/mmc).", "Magnetism: no moments. No lower state came from starting with parallel or opposed spins. The first, coarse run had moments, which died in the relaxation. Tm's 4f moment is left out, since its 4f electrons are held in the core.", "Band gap (SCAN): none, so it is a metal. The density of states at the Fermi level, averaged over about 0.1 eV, is 0.78 per eV per atom."]}, "run_times": {"this_calculation": ["The learned potential PET-OMat, first guess at the structure, which DFT may not use (2 atoms): 7 s on 4 vCPUs (Intel Xeon).", "VASP, SCAN single point, 7 runs (light settings): from 23 s (2 atoms, 11×11×11 k-mesh) to 2.8 min (4 atoms, 512 k-points, spin-polarised) on 4 vCPUs (Intel Xeon), summing to 9.8 min.", "The learned potential PET-OMat, finite-difference Hessian to precondition DFT's relaxation, 3 runs (2 atoms): 7 to 11 s each on 4 vCPUs (Intel Xeon), summing to 26 s.", "VASP, SCAN relaxation, 3 runs (2 atoms, 3 steps): from 5.1 min (2,916 k-points) to 5.8 min (1,024 k-points, spin-polarised) on 4 vCPUs (Intel Xeon), summing to 16 min.", "VASP, SCAN single point with band energies (2 atoms, 11×11×11 k-mesh, bands at 118 k-points): 1.7 min on 4 vCPUs (AMD EPYC).", "Together these used 1.9 vCPU-hours."]}}